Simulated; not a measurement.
{"formula": "FeCo2Al3", "space_group": "P4/mmm", "property": "phonon-limited electrical resistivity", "method": {"name": "An attempt at harmonic phonons and their coupling to the electrons by linear response in r²SCAN, without spin–orbit coupling, and then at the Boltzmann equation, whose result our own script scales to the converged plasma energy", "program": "dft", "known_error": "In our tests it gave 0.35 to 1.6 times the measured resistivities of 37 compounds, and typically 0.85 times."}, "notes": ["The DFT code relaxed the crystal again in r²SCAN, where its volume is 3.6% smaller, its cell's proportions change by 8% and its atoms move by up to 0.14 Å. Linear response gave its harmonic phonons and their coupling to the electrons, on a mesh that stands for a supercell 11 Å wide. The electrons' smearing of 0.4 eV, with which the phonons were calculated, can hide a weak charge-density wave. For the sums over the Fermi surface, the phonons and their coupling were interpolated onto a much denser mesh.", "The remaining notes are on the crystal's structure and ground state.", "r²SCAN puts the magnetic metals Cr, Fe and Co too low in energy beside many of their compounds, so one that has been made can seem unstable, most of all where that element is among its competing phases.", "r²SCAN can give a metal moments that are too large, or that the real one lacks, and can choose the wrong order."], "caution": "Some of these results are doubtful; see the notes after them.", "structure": {"cell": {"a": 2.791, "c": 9.054}, "sites": [["Fe", "1a", 0, 0, 0], ["Co", "2g", 0, 0, 0.3398], ["Al", "1d", 0.5, 0.5, 0.5], ["Al", "2h", 0.5, 0.5, 0.179]], "relaxed_in": "r²SCAN", "starting_structure": "a calculated one from the Alexandria database"}, "values": {"resistivity_300K_microohm_cm": null}, "ground_state": {"method": "r²SCAN", "program": "dft", "energy_above_hull_meV_per_atom": 12, "magnetic_order": "antiferromagnetic"}, "notes_on_the_results": {"notes": ["No value is given. The ground state has moments, which a run in PBEsol didn't keep, and this calculation is of the crystal without them.", "The run's numbers follow all the same. They may be far off.", "By the Boltzmann equation, phonons give a perfect crystal 6.67 μΩ cm at 300 K, as the inverse of its mean conductivity. It is 7.14 in the plane of a and b, and 5.89 along c.", "Carriers, in r²SCAN: a plasma energy of 4.17 eV, 0.37 states per eV per atom at the Fermi level, and a root mean square speed of 0.45 × 10⁶ m/s. The plasma energy is a root mean square over directions. It is 4.35 in the plane of a and b, and 3.80 along c.", "Scattering: λ = 0.15, and λ_tr = 0.12 with each collision counted by how much it turns the current. Half of λ_tr comes from phonons under 27.2 meV. The lifetime, by Drude's formula, is 42.2 fs.", "In μΩ cm, the resistivity is 1207 λ_tr over the square of the plasma energy in eV, times 0.89 for how fully 300 K excites the phonons, and times 0.88 for the rest: the current favours the states that scatter least, and the bands change within kT of the Fermi level. With only the temperature and the phonons' excitation changed, as in Ziman's formula, it rises by 0.408% per K at 300 K, and falls to 0.54 μΩ cm at 77 K, where that formula errs high. Half of the resistivity at 77 K comes from phonons under 24.6 meV.", "The mean free path, weighted by the current, is 27.8 nm. A square wire 8 nm wide along a, the best of three directions at right angles, would have 21.2 μΩ cm, if its walls scatter every electron diffusely. Wires in other directions may differ: in our two tests on cubic metals, they gave up to 7% more in NiAl, and about twice as much in ReO₃.", "By Drude's formula, the resistivity is scaled from the plasma energy on the Fermi surface's mesh to the converged one. The mean free path isn't scaled, and its change with the mesh isn't given. With an eighth of the points on the mesh for the Fermi surface, the resistivity comes out within 1%, and changes by up to 2% along single directions, and the wire's differs by under 1%. The full mesh's density of states is within 3% of the converged one. The phonons' own mesh wasn't refined. At q = (0, 0, 0.5), q = (0.5, 0, 0.5) and q = (0.5, 0.5, 0.5) in the reciprocal axes of the cell that is given, where a distortion would double the primitive cell, the phonons are merely interpolated, so an instability there could be missed."]}, "run_times": {"this_property": ["r²SCAN single point, 2 runs (6 atoms): 10 s (128 k-points) and 24 s (1,296 k-points) on 4 vCPUs (Intel Xeon).", "r²SCAN relaxation, 2 runs (6 atoms): 23 s (588 k-points, 4 steps) and 32 s (512 k-points, 6 steps) on 4 vCPUs (Intel Xeon).", "r²SCAN DFPT electron–phonon coupling with its ground state, Boltzmann resistivity and Eliashberg equations (6 atoms, 432 k-points, 16-point q-mesh, 8,192-point fine k- and q-mesh): 31 min on 16 vCPUs (Intel Xeon).", "Together these used 8.4 vCPU-hours."]}}